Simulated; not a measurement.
{"formula": "BaPdSi", "space_group": "P2_13", "property": "electric field gradients and quadrupole couplings", "method": {"name": "r²SCAN", "program": "dft", "known_error": "In our tests on 74 crystals, 83 quadrupole couplings of various elements lay typically 10% from the measured ones, and within 25% four times in five, though small ones can be far off."}, "notes": ["The gradients are for atoms at rest. Vzz is the tensor's principal value of largest size. A coupling is the size of eQVzz/h, for the isotope's tabulated quadrupole moment Q (Stone, IAEA, INDC(NDS)-0833, 2021)."], "caution": "Some of these results are doubtful; see the notes after them.", "structure": {"cell": {"a": 6.703}, "sites": [["Ba", "4a", 0.1132, 0.1132, 0.1132], ["Pd", "4a", 0.845, 0.845, 0.845], ["Si", "4a", 0.4047, 0.4047, 0.4047]], "relaxed_in": "r²SCAN", "starting_structure": "a calculated one from the Materials Project"}, "values": {"sites": {"Ba": {"Vzz_1e21_V_per_m2": -6.22, "asymmetry": 0.0, "Vzz_axis": "along ⟨111⟩ (along its bonds to Pd and Si)", "isotope": "137Ba", "quadrupole_coupling_size_MHz": 35.5, "highest_NQR_line_MHz": 17.7}, "Pd": {"Vzz_1e21_V_per_m2": null}, "Si": {"Vzz_1e21_V_per_m2": 3.37, "asymmetry": 0.0}}}, "ground_state": {"method": "r²SCAN", "program": "dft", "energy_above_hull_meV_per_atom": 0, "magnetic_order": "none"}, "notes_on_the_results": {"notes": ["In 10²¹ V/m², Vzz comes out as +12.3 (asymmetry 0.00) at Pd. That isn't given as a value, since it's what is left of large parts that cancel, on which our codes have disagreed.", "At Si, a coarser mesh of k-points may change the gradient by up to a quarter, or by 0.04 × 10²¹ V/m² where it is small.", "The remaining notes are on the crystal's structure and ground state.", "Learned potentials relaxed some other structures of this formula and put them higher, and DFT didn't calculate them, so one may still be lower."]}, "run_times": {"this_property": ["r²SCAN single point with electric field gradients (12 atoms, 686 k-points): 8 s on 16 vCPUs (AMD EPYC).", "r²SCAN single point with electric field gradients (12 atoms, 432 k-points): 16 s on 4 vCPUs (AMD EPYC).", "Together these used 3.2 vCPU-minutes."]}}